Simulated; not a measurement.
{"formula": "BaCaSb4", "space_group": "Pm", "property": "band gap", "method": {"name": "HSE06, without phonons or spin–orbit coupling, but for the values that name the coupling", "program": "dft", "known_error": "In our tests HSE06 closed several narrow gaps, of up to 0.3 eV, and an optical one of 0.75 eV. A zero can also be false where the real crystal has a lower symmetry."}, "caution": "The crystal's structure or ground state is in some doubt; see the notes after the results.", "structure": {"cell": {"a": 4.88, "b": 4.291, "c": 9.515, "beta": 104.35}, "sites": [["Ba", "1a", 0, 0, 0], ["Ca", "1b", 0.1317, 0.5, 0.4329], ["Sb", "1a", 0.3671, 0, 0.7179], ["Sb", "1a", 0.601, 0, 0.3536], ["Sb", "1b", 0.5706, 0.5, 0.1421], ["Sb", "1b", 0.7432, 0.5, 0.6797]], "relaxed_in": "r²SCAN+rVV10", "starting_structure": "a calculated one from the Open Quantum Materials Database"}, "values": {"band_gap_eV": 0.0, "band_gap_with_spin_orbit_eV": 0.0}, "ground_state": {"method": "r²SCAN+rVV10", "program": "dft", "energy_above_hull_meV_per_atom": 20, "band_gap_eV": 0.0, "band_gap_with_spin_orbit_eV": 0.0, "magnetic_order": "none"}, "notes_on_the_results": {"notes": ["The bands touch, cross or nearly do, so any gap is under 0.05 eV.", "The band edges aren't followed once the gap has closed, so how far the bands overlap or have crossed is unknown.", "When HSE06 is made self-consistent with spin–orbit coupling, any gap is still under 0.05 eV.", "The remaining notes are on the crystal's structure and ground state.", "The ground state's bands, in r²SCAN+rVV10, touch or overlap only slightly, and that functional can close a real gap."]}, "run_times": {"this_property": ["HSE06 single point with band energies (6 atoms, 105 k-points, bands at 13 k-points): 57 s on 16 vCPUs (AMD EPYC).", "HSE06+SOC single point with band energies (6 atoms, 105 k-points, bands at 3 k-points): 3.8 min on 16 vCPUs (AMD EPYC).", "Together these used 75 vCPU-minutes."]}}